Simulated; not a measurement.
{"formula": "Ag2CuP2O7", "space_group": "C2/c", "property": "magnetic ordering temperature, exchange couplings and magnons", "method": {"name": "r²SCAN+U (U = 3 eV on Cu) fit to collinear orders' energies, with a classical Monte Carlo", "program": "The DFT code and UppASD 6.0.2", "known_error": "Our tests had too few crystals with such spins to give its error."}, "notes": ["These values belong to the calculated collinear order, which may well not be the real one, and another order would have others.", "The couplings are from the energies of collinear orders, with the relaxed crystal held. 16 runs were made, in cells of up to 48 atoms. The k-meshes have 18 to 36 points.", "Without a U, this fit gave KCuF₃ five times its measured temperature, so with spins on Cu its temperatures may be far too high.", "The Curie–Weiss temperature is much rougher than an ordering temperature, and can have the wrong sign where couplings compete.", "A coupling's neighbours are the number of such pairs that an atom of its first site has, on average.", "With the same couplings, quantum spins S would have mean-field and Curie–Weiss temperatures (S + 1)/S times as large as these classical ones.", "With a U the couplings and magnons may still be too strong. Classical spins order too low, which can hide that in the temperature.", "The remaining notes are on the crystal's structure and ground state.", "In our tests on ten oxides and oxychlorides of divalent Cu, the gap in r²SCAN with a U missed measured ones by 0.4 eV on average, and was from 1.0 too narrow to 0.4 too wide.", "r²SCAN+U can choose the wrong magnetic order, or give one to a crystal that really has none.", "Where Cu is beyond divalent, the gap and the moments can be false: r²SCAN with a U gave both to LaCuO₃, whose films are paramagnetic metals (Wang et al., arXiv:2504.07369, 2025)."], "caution": "Some of these results are doubtful; see the notes after them.", "structure": {"cell": {"a": 16.059, "b": 5.428, "c": 8.526, "beta": 119.72}, "sites": [["Ag", "8f", 0.2356, 0.1609, 0.2857], ["Cu", "4a", 0, 0, 0], ["P", "8f", 0.1009, 0.3427, 0.8458], ["O", "4e", 0, 0.5091, 0.25], ["O", "8f", 0.1007, 0.1883, -0.0037], ["O", "8f", 0.1016, 0.1826, 0.6982], ["O", "8f", 0.1802, 0.4703, 0.4191]], "relaxed_in": "r²SCAN+U (U = 3 eV on Cu)", "starting_structure": "a calculated one from the Materials Project"}, "values": {"neel_temperature_K": null, "mean_field_temperature_K": null, "curie_weiss_temperature_K": -20, "model_keeps_the_order": null, "magnon_bandwidth_meV": null, "mean_spins_with_what_they_induce_μB": {"Cu": 1.0}, "chief_couplings": [{"pair": "Cu–Cu", "distance_Å": 4.26, "neighbours": 2, "spins": "opposed", "J_meV": -2.46}, {"pair": "Cu–Cu", "distance_Å": 6.9, "neighbours": 4, "spins": "opposed", "J_meV": -0.03}, {"pair": "Cu–Cu", "distance_Å": 8.48, "neighbours": 2, "spins": "parallel", "J_meV": -0.05}]}, "ground_state": {"method": "r²SCAN+U", "program": "dft", "energy_above_hull_meV_per_atom": 0, "magnetic_order": "antiferromagnetic"}, "notes_on_the_results": {"notes": ["They are fitted to E = −Σ J e·e over pairs of unit vectors, so a positive J favours parallel spins. There are 7 couplings, out to 8.5 Å, which take in those of longer bonds. Of the couplings, 4 are too small to tell from none, and taken as none. The fit misses the energies by 0.05 meV per spin, where those energies span 5.2 meV per spin.", "All of one atom's couplings add up to: Cu +4.95 meV. In such a sum each counts as positive where it favours this order. In the model, parallel spins lie 5.0 meV per spin above this order, with the structure held.", "Cooled in UppASD, the model ends in another collinear order, 0.09 meV per spin below this order. That gain is 3.5% of the cooled state's energy. In that state the Cu–Cu pairs at 8.48 Å that are parallel in this order have a mean cosine of −1.00. The gain is under twice what the fit misses its own energies by, so it doesn't show which state is really lower.", "In a classical Monte Carlo (UppASD) the cooled state orders at 5.5 K, against 20 K in mean field. Since that state isn't the collinear order that was calculated, neither of its temperatures is given as a value."]}, "run_times": {"this_property": ["r²SCAN+U single point, 16 runs (spin-polarised): from 13 s (24 atoms, 36 k-points) to 44 s (48 atoms, 25 k-points) on 16 vCPUs (AMD EPYC), summing to 8.0 min.", "UppASD, classical Heisenberg Monte Carlo temperature scan with the model's ground state (2 spins and 8 couplings per cell, supercells of some thousands of spins): 23 s on 16 vCPUs (Intel Xeon).", "Together these used 2.2 vCPU-hours."]}}